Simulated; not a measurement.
{"material": "P-3m1 PdTe₂(0001) on Pm-3m YMg(111)", "family": "joints between two conductors", "design": {"substrate": "YMg", "film": "PdTe2", "fit": 1}, "method": "One abrupt interface between two stoichiometric slabs in vacuum, at 0 K, with the film strained to the substrate. Indices are on the axes of each space group's standard setting. Each crystal was relaxed beforehand in r²SCAN+rVV10 in VASP. The learned potential PET-MAD ranked its faces and endings, and with D3 chose the arrangement, and but for magnetic metals and some other magnets set the film's thinning and inner displacements and each slab's far face, which DFT holds as they are. r²SCAN+rVV10 in our DFT code (PAW, 480 eV, dipole correction) relaxed up to 6 Å on each side of the interface, and the same atoms of each slab alone, for up to three pairs of endings. The values are those of the pair with the highest work of separation less the cost of its two cuts, which is the potential's less what the bare slabs gain in DFT.", "check_against_measurements": {"summary": "The works were compared with published values for 30 pairs. The 6 pairs of solid elements, whose values rest on estimated surface energies, were 0.27 J/m² off (root mean square), but the 24 of a metal on a carbide, nitride or boride, mostly measured as liquid drops and then raised by 28% (the median by which the solid metals' calculated surface energies exceed their liquids' measured surface tensions), were 1.3 J/m² too high on average, and their differences hardly beat predicting none (1.15 against 1.26 J/m²). The work functions of 41 faces, nearly all of elements, were 0.31 eV off, and 0.11 eV too low on average. Works between other compounds, and the distance, are unchecked. About a fifth of the library was added after this comparison: most of its magnets, ordered alloys and semimetals, every crystal of over 24 atoms, and those with Pr, Nd or a noble gas.", "properties": {"work of separation": {"bar": "missed, with an error in a change of 1.18 J/m², against a bar of 0.45 and 1.44 for predicting no change", "least_change_taken_as_resolved": "1.45 J/m²"}, "contact potential": {"bar": "missed, with an error in a change of 0.41 eV, against a bar of 0.30 and 0.82 for predicting no change", "least_change_taken_as_resolved": "0.45 eV"}}}, "warnings": ["Nothing tests how far the two crystals would react in time, or whether this interface could be grown. Other faces, endings or oxygen contents can give very different values."], "caution": "Some of these results are doubtful; see the notes after them.", "substrate": {"formula": "YMg", "space_group": "Pm-3m", "lattice_lengths_A": [3.802, 3.802, 3.802], "face": "(111)", "cells_in_the_ending": 1, "outer_planes_before_relaxing": "Y, Mg at 1.1 Å, Y at 2.2 Å", "on_the_relaxed_bare_face": "each element's outermost atom lies at a depth of 0.0 Å for Y and 1.0 Å for Mg", "bare_work_function_eV": 2.79}, "film": {"formula": "PdTe2", "space_group": "P-3m1", "lattice_lengths_A": [4.056, 4.056, 5.169], "face": "(0001)", "cells_in_the_ending": 1, "outer_planes_before_relaxing": "Te, Pd at 1.4 Å, Te at 2.7 Å", "on_the_relaxed_bare_face": "each element's outermost atom lies at a depth of 0.0 Å for Te and 1.4 Å for Pd", "note": "The lattice lengths are the unstrained crystal's, and the bare levels the strained film's.", "bare_work_function_eV": 4.88}, "fit": "7 cells of PdTe₂(0001) on 4 of YMg(111), with [1-540] along [10-1], in 100.2 Å² and 111 atoms; the film is strained by +0.2% and +0.2% in the plane and −0.1% along its normal", "values": {"work_of_separation_J_per_m2": 2.83, "shortest_distance_across_A": 2.8, "contact_potential_eV": 2.09}, "standard_errors": {}, "definitions": {"work_of_separation_J_per_m2": "The energy to part the interface into two relaxed slabs, with the film still strained.", "shortest_distance_across_A": "The shortest distance between an atom of the substrate and one of the film.", "contact_potential_eV": "The film's work function less the substrate's, on the bare faces that join."}, "search": ["the learned potential PET-MAD, with D3's dispersion, relaxed 32 placings of 2 pairs of endings, and has a work of separation of 2.81 J/m² for this one", "YMg ends, before relaxing and in one cell of its face, in Y, Mg at 1.1 Å, Y at 2.2 Å", "PdTe₂ ends, before relaxing and in one cell of its face, in Te, Pd at 1.4 Å, Te at 2.7 Å"], "other_endings": [], "bonding": "shortest distance across 2.80 Å (Te–Mg, the film's atom first); contacts within 1.17 times their covalent radii and 0.7 Å of both atoms' shortest: Te–Mg 6.0 per nm² at 2.80–3.17 Å, Te–Y 21.0 per nm² at 2.87–3.44 Å, Pd–Y 6.0 per nm² at 3.20–3.54 Å", "structure": {"cell_A": [[10.755, 0.0, 0.0], [-5.377, 9.314, 0.0], [0.0, 0.0, 40.32]], "symbols": "Mg Y Mg Y Mg Y Mg Y Mg Y Mg Y Mg Y Mg Y Mg Y Mg Y Mg Y Mg Y Mg Y Mg Y Mg Y Mg Y Mg Y Mg Y Mg Y Mg Y Mg Y Mg Y Mg Y Mg Y Te Pd Te Te Pd Te Te Pd Te Te Pd Te Te Pd Te Te Pd Te Te Pd Te Te Pd Te Te Pd Te Te Pd Te Te Pd Te Te Pd Te Te Pd Te Te Pd Te Te Pd Te Te Pd Te Te Pd Te Te Pd Te Te Pd Te Te Pd Te Te Pd Te", "substrate_atoms": 48, "positions_from_the_learned_potential_A": [[0.0, 3.1, 6.82], [2.69, 1.54, 7.87], [5.38, 9.31, 8.62], [-0.0, 3.1, 9.87], [2.69, 1.55, 11.04], [0.0, 0.0, 12.05], [0.0, 3.1, 13.15], [2.69, 1.52, 14.2], [-0.0, 0.09, 15.63], [-0.0, 3.32, 16.48], [2.62, 1.49, 17.21], [-5.35, 9.28, 19.65], [-2.69, 7.76, 6.82], [0.0, 6.2, 7.87], [8.07, 4.65, 8.62], [-2.69, 7.76, 9.87], [0.0, 6.21, 11.04], [-2.69, 4.66, 12.05], [-2.69, 7.76, 13.15], [-0.0, 6.25, 14.33], [8.07, 4.6, 15.34], [-2.74, 7.66, 16.34], [-0.01, 6.58, 17.8], [8.03, 4.3, 18.69], [5.38, 3.1, 6.82], [8.07, 1.54, 7.87], [0.0, 9.31, 8.62], [5.38, 3.1, 9.87], [8.07, 1.55, 11.04], [-0.0, 9.31, 12.05], [5.38, 3.1, 13.15], [8.07, 1.52, 14.19], [5.38, 0.04, 15.64], [5.39, 3.19, 16.35], [8.17, 1.44, 17.19], [5.39, 0.93, 18.99], [2.69, 7.76, 6.82], [5.38, 6.2, 7.87], [2.69, 4.65, 8.62], [2.69, 7.76, 9.87], [5.38, 6.21, 11.04], [2.69, 4.66, 12.05], [2.69, 7.76, 13.15], [5.37, 6.24, 14.27], [2.7, 4.58, 15.38], [2.72, 7.65, 16.31], [5.35, 6.2, 17.6], [2.7, 4.36, 18.77], [4.21, 1.02, 33.5], [6.51, 0.58, 32.13], [-0.4, 8.12, 30.79], [4.21, 1.03, 28.34], [6.51, 0.59, 26.98], [-0.4, 8.12, 25.61], [4.3, 1.06, 23.31], [6.56, 0.6, 21.98], [-0.11, 7.94, 20.72], [1.14, 3.69, 33.5], [3.44, 3.24, 32.13], [1.9, 1.47, 30.79], [1.14, 3.69, 28.34], [3.44, 3.25, 26.98], [1.91, 1.47, 25.61], [1.16, 3.58, 23.2], [3.48, 3.26, 21.89], [2.57, 1.51, 20.04], [-5.01, 9.01, 33.5], [-2.71, 8.56, 32.13], [6.51, 6.79, 30.79], [-5.01, 9.01, 28.34], [-2.7, 8.57, 26.98], [6.51, 6.79, 25.61], [-4.99, 9.0, 22.68], [-2.5, 8.57, 21.73], [-3.24, 7.15, 19.28], [-1.94, 6.35, 33.5], [0.37, 5.9, 32.13], [-1.17, 4.13, 30.79], [-1.94, 6.35, 28.34], [0.37, 5.91, 26.98], [-1.17, 4.13, 25.61], [-2.06, 6.28, 23.14], [0.49, 5.79, 22.03], [-0.03, 4.31, 19.66], [8.05, 2.36, 33.5], [-0.4, 1.91, 32.13], [8.82, 0.14, 30.79], [8.05, 2.36, 28.34], [-0.4, 1.92, 26.98], [8.82, 0.14, 25.61], [7.86, 2.59, 23.2], [-0.59, 2.07, 21.89], [8.25, 1.52, 20.02], [1.9, 7.68, 33.5], [4.21, 7.23, 32.13], [2.67, 5.46, 30.79], [1.91, 7.68, 28.34], [4.21, 7.24, 26.98], [2.67, 5.46, 25.61], [2.02, 7.6, 23.32], [4.12, 7.13, 21.78], [3.16, 7.24, 19.26], [4.98, 5.02, 33.5], [7.28, 4.57, 32.13], [5.74, 2.8, 30.79], [4.98, 5.02, 28.34], [7.28, 4.58, 26.98], [5.75, 2.8, 25.61], [4.8, 5.09, 23.26], [7.02, 4.75, 21.84], [5.38, 3.89, 19.74]], "relaxed_positions_A": [[0.0, 3.1, 6.82], [2.69, 1.54, 7.87], [5.38, 9.31, 8.62], [-0.0, 3.1, 9.87], [2.69, 1.55, 11.04], [0.0, 0.0, 12.05], [0.0, 3.1, 13.15], [2.71, 1.54, 14.19], [0.0, 0.1, 15.57], [0.02, 3.33, 16.46], [2.61, 1.44, 17.22], [-5.35, 9.28, 19.67], [-2.69, 7.76, 6.82], [0.0, 6.2, 7.87], [8.07, 4.65, 8.62], [-2.69, 7.76, 9.87], [0.0, 6.21, 11.04], [-2.69, 4.66, 12.05], [-2.69, 7.76, 13.15], [0.02, 6.23, 14.33], [8.08, 4.61, 15.34], [-2.74, 7.65, 16.33], [-0.0, 6.53, 17.74], [8.06, 4.33, 18.69], [5.38, 3.1, 6.82], [8.07, 1.54, 7.87], [0.0, 9.31, 8.62], [5.38, 3.1, 9.87], [8.07, 1.55, 11.04], [0.0, 9.31, 12.05], [5.38, 3.1, 13.15], [8.05, 1.54, 14.2], [5.38, 0.03, 15.59], [5.41, 3.19, 16.35], [8.22, 1.41, 17.23], [5.42, 0.9, 19.02], [2.69, 7.76, 6.82], [5.38, 6.2, 7.87], [2.69, 4.65, 8.62], [2.69, 7.76, 9.87], [5.38, 6.21, 11.04], [2.69, 4.66, 12.05], [2.69, 7.76, 13.15], [5.38, 6.21, 14.26], [2.71, 4.6, 15.35], [2.75, 7.63, 16.32], [5.35, 6.22, 17.56], [2.72, 4.37, 18.71], [4.15, 1.03, 33.57], [6.46, 0.59, 32.2], [-0.46, 8.13, 30.87], [4.16, 1.04, 28.41], [6.46, 0.59, 27.05], [-0.45, 8.13, 25.69], [4.28, 1.03, 23.33], [6.55, 0.59, 22.04], [-0.2, 7.96, 20.82], [1.08, 3.69, 33.57], [3.39, 3.25, 32.2], [1.85, 1.47, 30.87], [1.08, 3.7, 28.41], [3.39, 3.25, 27.05], [1.85, 1.48, 25.69], [1.18, 3.58, 23.23], [3.5, 3.25, 21.94], [2.58, 1.54, 20.02], [-5.06, 9.01, 33.57], [-2.76, 8.57, 32.2], [6.46, 6.8, 30.87], [-5.06, 9.02, 28.41], [-2.76, 8.57, 27.05], [6.46, 6.8, 25.69], [-5.06, 9.07, 22.68], [-2.59, 8.57, 21.78], [-3.25, 7.17, 19.24], [-1.99, 6.35, 33.57], [0.31, 5.91, 32.2], [-1.22, 4.13, 30.87], [-1.99, 6.36, 28.41], [0.31, 5.91, 27.05], [-1.22, 4.14, 25.69], [-2.2, 6.24, 23.16], [0.39, 5.79, 22.12], [0.0, 4.37, 19.68], [7.99, 2.36, 33.57], [-0.46, 1.92, 32.2], [8.76, 0.14, 30.87], [8.0, 2.37, 28.41], [-0.45, 1.92, 27.05], [8.76, 0.15, 25.69], [7.88, 2.48, 23.36], [-0.61, 2.17, 21.9], [8.25, 1.55, 20.05], [1.85, 7.68, 33.57], [4.15, 7.24, 32.2], [2.62, 5.46, 30.87], [1.85, 7.69, 28.41], [4.15, 7.24, 27.05], [2.62, 5.47, 25.69], [1.97, 7.56, 23.36], [4.05, 7.17, 21.83], [3.15, 7.25, 19.27], [4.92, 5.02, 33.57], [7.23, 4.58, 32.2], [5.69, 2.8, 30.87], [4.92, 5.03, 28.41], [7.23, 4.58, 27.05], [5.69, 2.81, 25.69], [4.74, 5.13, 23.28], [6.96, 4.58, 21.99], [5.39, 3.9, 19.72]], "largest_force_eV_per_A": 0.046}, "notes_on_the_results": {"warnings": ["The joined cell has rearranged, moving an atom of Te in PdTe₂ by 2.2 Å, and another search could end elsewhere.", "The crystals have begun to react or mix, and the values include that. These atoms have lost at least half of their shortest bonds to their own crystal, and are bonded to the other: 1 Te of PdTe₂ (from Pd to Mg) and 1 Te of PdTe₂ (from Pd to Y)."]}, "run_times": ["structure search with the learned potential PET-MAD and D3 (111 atoms): 195 s on 16 vCPUs (AMD EPYC).", "r²SCAN+rVV10 relaxation of a slab in our DFT code, 3 runs (48 to 111 atoms): 32 to 532 s each on 16 vCPUs (AMD EPYC, Intel Xeon).", "r²SCAN+rVV10 single point of a slab in our DFT code, 3 runs (48 to 111 atoms): 67 to 333 s each on 16 vCPUs (Intel Xeon)."]}